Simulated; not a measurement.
{"formula": "MnNi3Ga2", "space_group": "P-3m1", "property": "magnetic moments under pressure", "method": {"name": "r²SCAN, from cells of slightly less and more volume with the shape and atoms relaxed, at 0 K", "program": "dft", "known_error": "In our tests of r²SCAN on three strongly magnetic metals, the net moment's fall with pressure was within 12% of the measured one in two of them, but three times too small in YFe₂, and in 29 crystals whose d ln m/d ln V was 1 or more, another meta-GGA found no magnetic order in half, and typically differed by a factor of two in the rest."}, "notes": ["The remaining notes are on the crystal's structure and ground state.", "r²SCAN can give a metal moments that are too large, or that the real one lacks, and can choose the wrong order."], "caution": "Some of these results are doubtful; see the notes after them.", "structure": {"cell": {"a": 4.061, "c": 5.04}, "sites": [["Mn", "1a", 0, 0, 0], ["Ni", "1b", 0, 0, 0.5], ["Ni", "2d", "1/3", "2/3", 0.1787], ["Ga", "2d", "1/3", "2/3", 0.6813]], "relaxed_in": "r²SCAN", "starting_structure": "a calculated one from the Alexandria database"}, "values": {"log_moment_slope_with_log_volume": 0.5, "hydrostatic_bulk_modulus_GPa": 168}, "ground_state": {"method": "r²SCAN", "program": "dft", "energy_above_hull_meV_per_atom": 21, "magnetic_order": "antiferromagnetic"}, "notes_on_the_results": {"notes": ["With 2% less and more volume (steps of 0.02 in ln V), and the shape and atoms relaxed, in the same magnetic order, the pressure changes by +3.51 and −3.19 GPa, which is a bulk modulus of 168 GPa. Each 1% of volume changes a by 0.32% and c by 0.35%.", "The integral of the spin density's size, which is 0.85 μB per atom, changes by −1.01% when squeezed and by +1.00% when stretched, so d ln m/d ln V is 0.50.", "In this method a strain lowers the structure's energy, so it is mechanically unstable, and these results are for it with its symmetry kept.", "The remaining notes are on the crystal's structure and ground state.", "Against the structure on which the magnetic orders were first compared, the lowest one's relaxation shifts atoms by up to 0.05 Å."]}, "run_times": {"this_property": ["r²SCAN relaxation in a fixed cell, 5 runs (12 atoms, 576 k-points, spin-polarised): from 16 s (1 step) to 30 s (4 steps) on 16 vCPUs (AMD EPYC), summing to 1.8 min."]}}